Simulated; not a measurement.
{"formula": "Ca3Al2Si3O12", "space_group": "Ia-3d", "property": "point defect", "of": {"defect": "F on O's site"}, "method": {"name": "HSE06 supercell at one k-point, with the atoms held where r²SCAN left them after a search in PBEsol, and corrected for its size", "program": "VASP 6.6.1, with our DFT code for the band gap and the permittivities, and pydefect 0.10.1 for the correction"}, "notes": ["Charges from +1 to −1 were calculated, in a supercell of 80 atoms whose images lie 10.3 Å apart. There, at one mean-value k-point, away from Γ, VASP relaxed twelve defect structures with PBEsol, and then, with r²SCAN, the best at each charge that the defect held. A relaxation stops, often at its first step in the second functional, once it is predicted to gain under 4 meV more in the first or 8 meV in the second, and that gain is counted. One that runs out of steps may have up to 50 meV left. The size correction (after Kumagai and Oba) uses a static permittivity of 8.6.", "Only the nearest neighbours are listed, so longer bonds may be left out.", "The remaining notes are on the crystal's structure and ground state.", "The gap in r²SCAN is typically 20 to 30% too narrow, by our tests."], "caution": "Some of these results are doubtful; see the notes after them.", "structure": {"cell": {"a": 11.846}, "sites": [["Ca", "24c", 0.125, 0, 0.25], ["Al", "16a", 0, 0, 0], ["Si", "24d", 0.375, 0, 0.25], ["O", "96h", 0.0383, 0.0451, 0.6512]], "relaxed_in": "r²SCAN", "starting_structure": "a measured one from the Crystallography Open Database"}, "values": {"host_band_gap_eV": 7.07, "stable_charges": [1, -1], "transition_levels": [{"charges": "+1/-1", "above_valence_band_eV": 5.57, "below_conduction_band_eV": 1.5}]}, "ground_state": {"method": "r²SCAN", "program": "our DFT code", "energy_above_hull_meV_per_atom": 0, "magnetic_order": "none"}, "notes_on_the_results": {"notes": ["VASP then ran HSE06 on four of the defect's structures and on the perfect cell, with the atoms held. Those are the states that were stable in r²SCAN or might become so, and the hybrid hasn't tested any other charge. The valence-band top is the perfect cell's highest level, moved by r²SCAN's step from its k-point to the true top, and the gap of 7.1 eV is HSE06's by our DFT code.", "As the Fermi level rises through the gap, the defect's charge goes from +1 to −1. (+1/−1) lies 5.57 eV above the valence-band top and 1.50 eV below the conduction-band bottom. It takes more than one electron at once (negative U), and there the charge 0 lies 0.43 eV higher.", "Counting from the valence-band top, the study from r²SCAN's energies, in the same gap, has (+1/−1) at 5.61 eV.", "At a charge of +1, it has 1 Si at 1.71 Å, 1 Al at 2.23 Å and 2 Ca at 2.42 to 2.64 Å, where O had 1 Si at 1.65 Å, 1 Al at 1.92 Å and 2 Ca at 2.32 to 2.49 Å. At a charge of −1, it has 1 Al at 1.83 Å and 2 Ca at 2.23 to 2.36 Å, where O had 1 Si at 1.65 Å, 1 Al at 1.92 Å and 2 Ca at 2.32 to 2.49 Å (of which 1 Si is now 3.00 Å away), and lies 0.4 Å off the site, and one Si atom has moved 1.0 Å away from the defect's site.", "HSE06 often makes so wide a gap too narrow, by a few tenths of an eV or, in the widest, by over 2 eV, so levels may lie further from one edge or both than is given, and one just inside the true gap may be missed."], "on_the_method": {"known_error": "Twenty donors' levels were 0.13 eV from measured ones on average, but the eight deeper than 0.1 eV were 0.3 off and the worst 1.2."}}, "run_times": {"this_property": ["Our DFT code, r²SCAN single point (80 atoms, 3×3×3 k-mesh): 8 s on 16 vCPUs (AMD EPYC).", "Our DFT code, HSE06 single point (80 atoms, 2×2×2 k-mesh): 2.9 min on 16 vCPUs (AMD EPYC).", "Our DFT code, r²SCAN single point with band energies (80 atoms, 3×3×3 k-mesh, bands at 4 k-points): 12 s on 16 vCPUs (AMD EPYC).", "Our DFT code, r²SCAN DFPT Γ-point phonons, permittivity and Born charges with their ground state (80 atoms, 3×3×3 k-mesh, further k-points of its own for the field's response): 9.0 min on 16 vCPUs (Intel Xeon).", "pydefect, finite-size charge corrections, 17 runs: 2 to 3 s each on 4 vCPUs, summing to 40 s.", "Its runs, timed or not, include those on the perfect crystal, and the semilocal search for the defect's structures."]}}